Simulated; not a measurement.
{"formula": "Sn3As2S6", "space_group": "P-3", "property": "electric field gradients and quadrupole couplings", "method": {"name": "r²SCAN+rVV10", "program": "dft", "known_error": "In our tests on 74 crystals, 83 quadrupole couplings of various elements lay typically 10% from the measured ones, and within 25% four times in five, though small ones can be far off."}, "notes": ["The gradients are for atoms at rest. Vzz is the tensor's principal value of largest size. A coupling is the size of eQVzz/h, for the isotope's tabulated quadrupole moment Q (Stone, IAEA, INDC(NDS)-0833, 2021). A site's number counts its element's sites in the structure's order.", "Spin–orbit coupling is left out, which can move the gradients at and beside Sn. In our tests it moved some heavy elements' by next to nothing, and Bi's in Bi₂Se₃ by over half."], "caution": "The crystal's structure or ground state is in some doubt; see the notes after the results.", "values": {"sites": {"Sn1": {"Vzz_1e21_V_per_m2": -0.31, "asymmetry": 0.0}, "Sn2": {"Vzz_1e21_V_per_m2": -2.0, "asymmetry": 0.0}, "As": {"Vzz_1e21_V_per_m2": -17.7, "asymmetry": 0.0, "Vzz_axis": "along c", "isotope": "75As", "quadrupole_coupling_size_MHz": 133, "highest_NQR_line_MHz": 66.6}, "S": {"Vzz_1e21_V_per_m2": 12.9, "asymmetry": 0.65, "isotope": "33S", "quadrupole_coupling_size_MHz": 21.6, "highest_NQR_line_MHz": 11.6}}}, "structure": {"cell": {"a": 6.926, "c": 6.605}, "sites": [["Sn", "1a", 0, 0, 0], ["Sn", "2d", "1/3", "2/3", 0.4071], ["As", "2d", "1/3", "2/3", 0.9042], ["S", "6g", 0.0921, 0.3578, 0.7272]], "relaxed_in": "r²SCAN+rVV10", "starting_structure": "a calculated one from the Alexandria database"}, "ground_state": {"method": "r²SCAN+rVV10", "program": "dft", "energy_above_hull_meV_per_atom": 156, "magnetic_order": "none"}, "notes_on_the_results": {"notes": ["By Löwdin's projections, As's p orbital along the axis of Vzz holds 1.12 electrons, and the two across it 0.83 each on average. These counts move charge from anions to cations, so they compare only between sites with like neighbours, and to about 0.03 electron. In our tests such counts followed large changes of a gradient, but not always those of about 10%.", "The remaining notes are on the crystal's structure and ground state.", "In r²SCAN+rVV10, a gap as narrow as this crystal's is often half the real one, or less."]}, "run_times": {"this_property": ["r²SCAN+rVV10 single point with electric field gradients (11 atoms, 150 k-points): 19 s on 4 vCPUs (AMD EPYC).", "r²SCAN+rVV10 single point (11 atoms, 150 k-points): 22 s on 4 vCPUs (AMD EPYC).", "Together these used 2.7 vCPU-minutes."]}}